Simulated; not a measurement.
{"formula": "Sr2GaRuO6", "space_group": "Fm-3m", "property": "magnetic ground state among collinear orders", "method": {"name": "r²SCAN", "program": "dft", "known_error": "On insulators without a U in our tests, it told rightly whether a magnet has a net moment or is an antiferromagnet in 124 of 135, missed measured ordered moments by 0.4 μB on average, and gave an order to 9 of 22 that really have none. Its competing phases and elements may have used any of our builds. Put on one zero, their energies agreed within 0.13 meV per atom in nine of ten, but about one magnetic run in fifty ended in another state."}, "notes": ["The moments are spins alone, and a site's is that within a sphere whose radius is about 0.4 of its atom's shortest bond. That holds only a third to three quarters of a 4d or 5d ion's spin."], "caution": "Some of these results are doubtful; see the notes after them.", "values": {"magnetic_order": "antiferromagnetic", "kind_of_order_is_decided_in_this_method": true, "net_moment_μB_per_formula_unit": 0.0, "site_moments_μB": {"Ru": [1.52, -1.52], "O": [0.12, -0.12]}, "list_of_orders": [{"order": "the ground state's order (spins opposed in 2/3 of the Ru–Ru pairs at 5.52 Å)", "energy_meV_per_magnetic_atom": -60}, {"order": "spins opposed in half of the Ru–Ru pairs at 5.52 Å", "energy_meV_per_magnetic_atom": -46}, {"order": "parallel spins", "energy_meV_per_magnetic_atom": 0}, {"order": "no moments", "energy_meV_per_magnetic_atom": 801}]}, "structure": {"cell": {"a": 7.804}, "sites": [["Sr", "8c", 0.25, 0.25, 0.25], ["Ga", "4a", 0, 0, 0], ["Ru", "4b", 0.5, 0.5, 0.5], ["O", "24e", 0.2511, 0, 0]], "relaxed_in": "r²SCAN", "starting_structure": "a calculated one from the Alexandria database"}, "ground_state": {"method": "r²SCAN", "program": "dft", "energy_above_hull_meV_per_atom": 0}, "notes_on_the_results": {"notes": ["By their coarse meshes of k-points, the list's energies can be several meV off.", "Spins are opposed in 2/3 of the Ru–Ru pairs at 5.52 Å and in none at 7.80 Å. The spins form alternating (100) layers, 3.9 Å apart.", "This is the lowest state found from four collinear starts. The list's distances and energies, per Ru, are from rougher runs with fewer k-points, on the structure relaxed from parallel spins. With the full k-points, and relaxed only where that promised a gain, this state lies 60 meV per Ru below parallel spins. Relaxing this order promised next to no gain, so its structure is the one to which the parallel start relaxed. In the list, the state at +801 is a metal.", "Without a U, the gap in r²SCAN of a compound with moments on an open d shell can be several times too narrow.", "The ground state leaves out spin–orbit coupling, which is strong on Ru, and can change or remove the moments, and with them the order and any gap."]}}